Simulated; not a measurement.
{"what": "the Si 2p and C 1s XPS lines at a defect", "defect": "a vacancy of C", "place": "3.7 Å into the 4H-SiC from interface 1, 4H-SiC(1-100) under SiO₂", "stack": "SiO₂ on 4H-SiC(1-100)", "series": ["XPS lines: the C vacancy in a stack of SiO₂ on 4H-SiC(1-100), by its depth at interface 1, 4H-SiC(1-100) under SiO₂"], "model": "The clean cell has 265 atoms and is 12.3 × 10.1 Å in the plane. It repeats 13 Å of 4H-SiC and 12 Å of amorphous SiO₂, with no vacuum. In the plane the 4H-SiC has r²SCAN's lattice constant (a = 3.078 Å). The film is one small, fully bonded network of about 2.2 g/cm³, which stands in for the glass. Interface 1 has seven Si–O, four C–Si and three C–O bonds to the film. Interface 2 has seven Si–O, five C–Si and two C–O bonds to the film. The cell is one of 48 networks that were annealed by switching bonds under a model of springs, with four H atoms on chosen sorts of site. The learned potential PET-MAD relaxed the lowest, and r²SCAN chose among eight for a low energy, a clean gap, a small field in the channel and a usual density. The cell was aged until 47 anneals and pushes with PET-MAD proposed nothing that r²SCAN put 0.01 eV lower. r²SCAN then relaxed its atoms and its period. A real interface has many local structures, and this is only one.", "method": "XPS binding energies by ΔSCF in VASP 6.6.1, with plane waves to 420 eV and PAW potentials, in the screened hybrid HSE06, the meta-GGA r²SCAN and the GGA PBEsol, each self-consistent. A binding energy is the total energy with one core electron taken from one atom, less the ground state's, with the atoms held. The valence electrons relax about the hole. The hole is spherical and has no spin, and the other core electrons are frozen, so there are no multiplets, spin–orbit splittings, satellites or widths. The structures were relaxed beforehand in our DFT code's HSE06. The runs have the one k-point (¼, ¼, ¼). The electron leaves the cell, and the hole's periodic images are removed by this study's own solution of Komsa and Pasquarello's model, with the layers' calculated optical permittivities. That leaves a lone hole at its nearest interface, with the thick layer on each side going on for ever, and with any layer of under 8.5 Å between them as it is. No layer has free carriers. The defect has the lowest form that a search found near its site, from starts that were built by rule or proposed by learned potentials. It's named as it was built, and its bonds show what it became. Only a few of the added and near atoms have a hole. Most near ones were picked for a bond to an added atom or for the largest change of their potential in our DFT code, so they aren't typical. Each charge has the spin that a search for lower electronic states found in our DFT code, and keeps it with the hole. Of the charges that stayed at the defect, those given are up to three that HSE06 has lowest as the Fermi level crosses the gap of 4H-SiC, with the one at its top, and the neutral one of a bare O vacancy. None under −4 was tried, and those over +4 only for some impurities and added protons. The defect's own images are removed by that model too, with static permittivities, and its cell is lined up with the clean stack at the far atoms. The PAW files are C, H, O and Si_GW. VASP's warning from BRMIX comes once, as a charged cell's run starts from neutral atoms' densities, and is harmless there. Where mixing didn't settle, a run went on by direct minimisation, and any error from FEXCP is that first try's.", "known_errors": "Against measurements, this study's HSE06 values (r²SCAN's at metals) were off on average by 0.32 eV (28.4%) in 55 shifts of atoms at interfaces or defects (with the right sign in 50 of the 51 of 0.3 eV or more), 0.33 eV (12.1%) in 16 shifts between layers (with the right sign in 16 of the 16 of 0.3 eV or more) and 0.42 eV (42% of a typical shift of 1 eV) in 38 lines counted from another element's or from a metal's Fermi level. Our marks are 25% with nine right signs in ten for each of the first two groups, and 0.5 eV for the third. By those, the first misses. Without GeO₂'s values, whose miss led us to change Ge's PAW file, the first group was 0.29 eV (26.6%) off, and the first misses. 49 more measured values have no calculated one. A measured peak's assignment to a bonding is itself often inferred, and some were measured on another shell, as Ga's and Ge's 3d. Of the shifts in the first two groups, Si's 36 were 0.20 eV (10.8%) off. As a test of the frozen core, HSE06's shifts between gas molecules were set against all-electron ΔSCF in PySCF: Si 2p was, on average over 5 shifts, 0.26 eV (12%) too large; C 1s was, on average over 6 shifts, 0.09 eV (2%) off, mostly too large. In r²SCAN, a cell of twice the area moved six shifts in three clean stacks by up to 0.04 eV (4% of a shift of 1 eV), and a 4 × 4 mesh of k-points by up to 0.01. A shift between two layers includes this model's interface dipole. Its error can only be judged from the band offsets, which have the functional's own error too. Over this study's defects the size checks average 0.02, 0.03 and 0.07 eV at charges 0, ±1 and ±2 (about 9, 3 and 6% of the initial-state changes), though far-reaching forms have none. At ±3 and ±4, where few have one, the correction for the defect's images averages 0.4 eV (25%). No higher charge has one, so those are the least sure. ", "notes": ["No value is given where it wasn't run, as r²SCAN's hole had drawn electrons into an empty level. That is so in HSE06 for Si135 in charge +2.", "No value is given where the hole pulls an empty level under the filled ones, and draws electrons into it, which sudden photoemission need not do. That is so in r²SCAN and PBEsol for Si135 in charge +2."], "conventions": "A shift is positive where the binding energy is higher, and counts from a layer's mean line in the clean stack: Si 2p and C 1s from that of the 4H-SiC. A mean line is that of the layer's regular inner atoms, with their mean initial state and the mean screening of up to three of them. A shift's initial-state part is that of the core's Kohn–Sham level in the ground state, and its final-state part is the rest, which comes from how the hole is screened. Each binding energy is calculated as a difference from the same line in a gas, and put on an absolute scale by the measured Si 2p at 107.3 eV in SiH₄ (as given in Ozaki, arXiv:1607.05544, 2016) and C 1s at 290.91 eV in CH₄ (as given in Huang, J. Chem. Theory Comput., 20, 7990, 2024). A shift uses no measured value. The valence edge of 4H-SiC is its bulk's, at the layer's middle in the clean stack, in each functional's own bands, and a crystal's includes spin–orbit coupling. Its distance from this cell's last filled level is our DFT code's, with r²SCAN's for PBEsol. A measurement from the Fermi level is higher by that level's height over the edge. An IAO charge is an atom's charge in our DFT code's intrinsic atomic orbitals, in HSE06, without the hole. Atoms keep their numbers in the clean stack. A depth counts from the plane that divides two layers, which an interface's own atoms can lie on either side of. Both interfaces are 4H-SiC(1-100) under SiO₂. Added atoms follow the last. A change is an atom's binding energy with the defect, less its own in the clean stack. Places in Å count from the defect's centre, with z across the layers. A size check is what a cell of twice the area, relaxed again, would add to a line's initial-state part, going by the potential at that atom in our DFT code's HSE06. The values don't include it.", "mean_lines_of_the_clean_stack": [{"line": "Si 2p", "layer": "4H-SiC", "inner_atoms": 40, "of_which_a_hole_counts_in_the_mean": 1, "shift_eV": "the zero", "Si 2p binding energy from the valence edge of 4H-SiC, eV": {"HSE06": 99.23, "r²SCAN": 99.6, "PBEsol": 99.8}, "standard_deviation_of_their_initial_state_shifts_in_PBEsol_eV": 0.05, "slope_of_the_layer's_initial_state_shifts_along_z_in_PBEsol_eV_per_nm": 0.02, "part of the line that is screening by the other layers, in the continuum model, eV": 0.04}, {"line": "C 1s", "layer": "4H-SiC", "inner_atoms": 40, "of_which_a_hole_counts_in_the_mean": 1, "shift_eV": "the zero", "C 1s binding energy from the valence edge of 4H-SiC, eV": {"HSE06": 281.51, "r²SCAN": 281.82, "PBEsol": 282.28}, "standard_deviation_of_their_initial_state_shifts_in_PBEsol_eV": 0.06, "slope_of_the_layer's_initial_state_shifts_along_z_in_PBEsol_eV_per_nm": 0.02, "part of the line that is screening by the other layers, in the continuum model, eV": 0.04}, {"line": "Si 2p", "layer": "amorphous SiO₂", "inner_atoms": 17, "of_which_a_hole_counts_in_the_mean": 3, "shift_eV": {"HSE06": 2.61, "r²SCAN": 2.68, "PBEsol": 2.49}, "Si 2p binding energy from the valence edge of 4H-SiC, eV": {"HSE06": 101.84, "r²SCAN": 102.28, "PBEsol": 102.3}, "standard_deviation_of_their_initial_state_shifts_in_PBEsol_eV": 0.27, "slope_of_the_layer's_initial_state_shifts_along_z_in_PBEsol_eV_per_nm": 0.3, "part of the line that is screening by the other layers, in the continuum model, eV": -0.21}], "the_same_atoms_in_the_clean_stack": [{"atom": "Si135", "place": "1.9 Å into the 4H-SiC from interface 1", "bonds_angstrom": {"C136": 1.894, "C138": 1.895, "C150": 1.9, "C116": 1.92}, "iao_charge": 1.04, "Si 2p shift, eV": {"HSE06": 0.11, "r²SCAN": 0.09, "PBEsol": 0.1}, "parts_of_PBEsol's_shift_eV": {"initial_state": 0.03, "final_state": 0.07}}, {"atom": "C136", "place": "1.9 Å into the 4H-SiC from interface 1", "bonds_angstrom": {"Si139": 1.872, "Si151": 1.893, "Si135": 1.894, "Si118": 1.903}, "iao_charge": -1.08, "C 1s shift, eV": {"HSE06": 0.13, "r²SCAN": 0.12, "PBEsol": 0.12}, "parts_of_PBEsol's_shift_eV": {"initial_state": 0.01, "final_state": 0.11}}], "with_the_defect": [{"charge": "+2", "net_spin_moment_mu_B": 0, "Fermi levels at which our DFT code's HSE06 has it lowest of the charges that stayed at the defect, in eV over the valence edge of 4H-SiC where that layer comes nearest, in a gap of 3.13 eV": [0.0, 1.32], "place": "3.7 Å into the 4H-SiC from interface 1", "atoms_with_a_hole": [{"atom": "Si135", "which": "2.1 Å from the defect's centre", "place": "1.7 Å into the 4H-SiC from interface 1", "bonds_angstrom": {"C138": 1.839, "C136": 1.842, "C150": 1.876}, "bond_angles_degrees": [115, 116, 117], "iao_charge": 0.96, "size_check_eV": -0.02}, {"atom": "C136", "which": "3.1 Å from the defect's centre", "place": "1.9 Å into the 4H-SiC from interface 1", "bonds_angstrom": {"Si135": 1.842, "Si139": 1.897, "Si118": 1.908, "Si151": 1.922}, "iao_charge": -1.07, "C 1s shift, eV": {"HSE06": 1.26, "r²SCAN": 1.21, "PBEsol": 1.12}, "parts_of_PBEsol's_shift_eV": {"initial_state": 1.19, "final_state": -0.07}, "change_eV": {"HSE06": 1.13, "r²SCAN": 1.09, "PBEsol": 1.01}, "parts_of_PBEsol's_change_eV": {"initial_state": 1.18, "final_state": -0.17}, "size_check_eV": -0.01}], "near_atoms_angstrom": {"Si103": [-1.61, 0.67, -1.02], "Si97": [1.63, 0.66, -1.01], "Si114": [0.04, -2.04, -0.03], "Si135": [-0.01, 0.72, 2.02], "C128": [-1.53, -2.5, 0.82], "C115": [-3.05, -0.01, -0.1], "C107": [3.06, -0.02, -0.05], "C150": [-1.62, -0.04, 2.6], "C104": [-1.51, 2.51, -0.94], "C123": [1.58, -2.49, 0.9], "C98": [1.54, 2.51, -0.92], "C96": [0.03, -2.51, -1.82], "C136": [-0.02, 2.55, 1.79], "C84": [-1.51, -0.02, -2.73], "C75": [1.54, -0.02, -2.72], "C138": [1.54, 0.04, 2.72], "Si118": [0.01, 3.14, -0.02]}, "PBEsol's initial-state changes of the near atoms' lines, with no hole, eV": {"Si103 2p": 1.41, "Si97 2p": 1.38, "Si114 2p": 1.49, "Si135 2p": 1.58, "C128 1s": 1.13, "C115 1s": 1.09, "C107 1s": 1.09, "C150 1s": 1.08, "C104 1s": 1.09, "C123 1s": 1.1, "C98 1s": 1.09, "C96 1s": 1.05, "C136 1s": 1.18, "C84 1s": 1.02, "C75 1s": 1.01, "C138 1s": 1.2, "Si118 2p": 0.97}}, {"charge": "0", "net_spin_moment_mu_B": 0, "Fermi levels at which our DFT code's HSE06 has it lowest of the charges that stayed at the defect, in eV over the valence edge of 4H-SiC where that layer comes nearest, in a gap of 3.13 eV": [1.61, 2.73], "place": "3.7 Å into the 4H-SiC from interface 1", "atoms_with_a_hole": [{"atom": "Si135", "which": "1.9 Å from the defect's centre", "place": "1.8 Å into the 4H-SiC from interface 1", "bonds_angstrom": {"C150": 1.873, "C138": 1.876, "C136": 1.989}, "bond_angles_degrees": [106, 108, 118], "iao_charge": 0.69, "Si 2p shift, eV": {"HSE06": -0.5, "r²SCAN": -0.56, "PBEsol": -0.47}, "parts_of_PBEsol's_shift_eV": {"initial_state": 0.04, "final_state": -0.51}, "change_eV": {"HSE06": -0.61, "r²SCAN": -0.65, "PBEsol": -0.57}, "parts_of_PBEsol's_change_eV": {"initial_state": 0.0, "final_state": -0.57}, "size_check_eV": -0.01}, {"atom": "C136", "which": "3.0 Å from the defect's centre", "place": "1.9 Å into the 4H-SiC from interface 1", "bonds_angstrom": {"Si139": 1.894, "Si118": 1.911, "Si151": 1.923, "Si135": 1.989}, "iao_charge": -1.04, "C 1s shift, eV": {"HSE06": 0.33, "r²SCAN": 0.31, "PBEsol": 0.29}, "parts_of_PBEsol's_shift_eV": {"initial_state": 0.39, "final_state": -0.1}, "change_eV": {"HSE06": 0.21, "r²SCAN": 0.18, "PBEsol": 0.17}, "parts_of_PBEsol's_change_eV": {"initial_state": 0.38, "final_state": -0.21}, "size_check_eV": -0.01}], "near_atoms_angstrom": {"Si114": [0.02, -1.81, 0.21], "Si103": [-1.36, 0.69, -1.07], "Si97": [1.38, 0.69, -1.06], "Si135": [-0.02, 0.44, 1.9], "C115": [-2.93, 0.0, -0.12], "C107": [2.94, -0.01, -0.08], "C96": [0.02, -2.4, -1.71], "C136": [-0.01, 2.42, 1.73], "C128": [-1.56, -2.56, 0.88], "C104": [-1.51, 2.56, -0.97], "C98": [1.55, 2.56, -0.95], "Si118": [0.01, 3.14, -0.04], "C123": [1.6, -2.53, 0.96], "C150": [-1.64, -0.08, 2.69], "C84": [-1.52, 0.02, -2.8], "C75": [1.55, 0.02, -2.79], "C138": [1.57, -0.01, 2.79]}, "PBEsol's initial-state changes of the near atoms' lines, with no hole, eV": {"Si114 2p": 0.4, "Si103 2p": 0.19, "Si97 2p": 0.16, "Si135 2p": 0.0, "C115 1s": 0.47, "C107 1s": 0.43, "C96 1s": 0.46, "C136 1s": 0.38, "C128 1s": 0.0, "C104 1s": 0.02, "C98 1s": 0.02, "Si118 2p": 0.0, "C123 1s": 0.02, "C150 1s": -0.01, "C84 1s": -0.07, "C75 1s": -0.08, "C138 1s": -0.06}}, {"charge": "−2", "net_spin_moment_mu_B": 0, "Fermi levels at which our DFT code's HSE06 has it lowest of the charges that stayed at the defect, in eV over the valence edge of 4H-SiC where that layer comes nearest, in a gap of 3.13 eV": [2.81, 3.13], "place": "3.7 Å into the 4H-SiC from interface 1", "new_bonds_angstrom": {"Si97–Si103": 2.49, "Si103–Si114": 2.44, "Si103–Si135": 2.59}, "atoms_with_a_hole": [{"atom": "Si135", "which": "1.9 Å from the defect's centre", "place": "1.9 Å into the 4H-SiC from interface 1", "bonds_angstrom": {"C150": 1.89, "C136": 1.907, "C138": 1.966, "Si103": 2.589}, "iao_charge": 0.55, "Si 2p shift, eV": {"HSE06": -1.92, "r²SCAN": -1.93, "PBEsol": -1.74}, "parts_of_PBEsol's_shift_eV": {"initial_state": -1.45, "final_state": -0.29}, "change_eV": {"HSE06": -2.03, "r²SCAN": -2.02, "PBEsol": -1.83}, "parts_of_PBEsol's_change_eV": {"initial_state": -1.48, "final_state": -0.35}, "size_check_eV": -0.01}, {"atom": "C136", "which": "3.2 Å from the defect's centre", "place": "1.9 Å into the 4H-SiC from interface 1", "bonds_angstrom": {"Si139": 1.837, "Si151": 1.86, "Si135": 1.907, "Si118": 1.91}, "iao_charge": -1.08, "C 1s shift, eV": {"HSE06": -1.0, "r²SCAN": -0.98, "PBEsol": -0.9}, "parts_of_PBEsol's_shift_eV": {"initial_state": -0.96, "final_state": 0.06}, "change_eV": {"HSE06": -1.13, "r²SCAN": -1.1, "PBEsol": -1.02}, "parts_of_PBEsol's_change_eV": {"initial_state": -0.97, "final_state": -0.05}, "size_check_eV": -0.02}], "near_atoms_angstrom": {"Si103": [-1.02, 0.38, -0.63], "Si114": [-0.13, -1.83, -0.12], "Si97": [1.42, 0.69, -1.02], "Si135": [-0.16, 0.71, 1.79], "C104": [-1.44, 2.45, -0.89], "C123": [1.5, -2.43, 0.85], "C115": [-2.99, -0.03, -0.06], "C107": [3.01, 0.02, -0.1], "C138": [1.48, 0.08, 2.67], "C84": [-1.44, -0.05, -2.69], "C128": [-1.59, -2.57, 0.85], "Si118": [0.02, 3.16, -0.02], "C150": [-1.66, 0.01, 2.71], "C98": [1.59, 2.58, -0.95], "C136": [-0.02, 2.62, 1.81], "C96": [0.04, -2.58, -1.87], "C75": [1.6, -0.02, -2.79]}, "PBEsol's initial-state changes of the near atoms' lines, with no hole, eV": {"Si103 2p": -0.81, "Si114 2p": -1.24, "Si97 2p": -1.29, "Si135 2p": -1.48, "C104 1s": -0.98, "C123 1s": -0.53, "C115 1s": -0.96, "C107 1s": -0.54, "C138 1s": -0.7, "C84 1s": -1.09, "C128 1s": -0.95, "Si118 2p": -0.94, "C150 1s": -0.97, "C98 1s": -0.9, "C136 1s": -0.97, "C96 1s": -0.98, "C75 1s": -0.96}}], "agreement_of_the_functionals_on_the_changes": {"margin": 0.1, "all methods": {"on_each_atom's_sign": {"agree": 5, "disagree": 0}, "on_each_pair's_order": {"agree": 10, "disagree": 0}}, "r²SCAN against HSE06": {"on_each_atom's_sign": {"agree": 5, "disagree": 0}, "on_each_pair's_order": {"agree": 10, "disagree": 0}, "mean_difference": -0.014, "mean_absolute_difference_as_percent_of_the_mean_size": 2.9, "mean_absolute_difference_in_changes_between_atoms_as_percent_of_their_mean_size": 2.5}, "PBEsol against HSE06": {"on_each_atom's_sign": {"agree": 5, "disagree": 0}, "on_each_pair's_order": {"agree": 10, "disagree": 0}, "mean_difference": 0.038, "mean_absolute_difference_as_percent_of_the_mean_size": 10.0, "mean_absolute_difference_in_changes_between_atoms_as_percent_of_their_mean_size": 10.3}}, "median minutes for one hole on 32 CPUs, with each functional starting from the last one's orbitals": {"PBEsol": 2.7, "r²SCAN": 3.4, "HSE06": 17.2}, "run_times": ["single points of the ground state in VASP, in PBEsol, then r²SCAN, then HSE06, 4 runs (264 to 265 atoms): 1,291 to 2,223 s each on 32 vCPUs (AMD EPYC, Intel Xeon).", "single points with a core hole in VASP, in PBEsol, then r²SCAN, then HSE06, 12 runs (264 to 265 atoms): 1,049 to 2,044 s each on 32 vCPUs (AMD EPYC, Intel Xeon).", "single points with a core hole in VASP, in PBEsol, then r²SCAN (264 atoms): 654 s on 32 vCPUs (AMD EPYC)."]}